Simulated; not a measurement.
{"material": "Pm-3m FeRh(110) on R-3m CdCN₂(01-12)", "family": "metals on semiconductors and insulators", "design": {"substrate": "CdCN2", "film": "FeRh", "fit": 1}, "method": "One abrupt interface between two stoichiometric slabs in vacuum, at 0 K, with the film strained to the substrate. Indices are on the axes of each space group's standard setting. Each crystal was relaxed beforehand in r²SCAN+rVV10 in VASP. The learned potential PET-MAD ranked its faces and endings, and with D3 chose the arrangement, and but for magnetic metals and some other magnets set the film's thinning and inner displacements and each slab's far face, which DFT holds as they are. r²SCAN+rVV10 in our DFT code (PAW, 480 eV, dipole correction) relaxed up to 6 Å on each side of the interface, and the same atoms of each slab alone, for up to three pairs of endings. The values are those of the pair with the highest work of separation less the cost of its two cuts, which is the potential's less what the bare slabs gain in DFT. Band edges are those of the unstrained bulk crystals in HSE06, plus any spin–orbit shift from r²SCAN in VASP, lined up by the atoms' potentials in each slab's middle, and followed to the interface along any field there.", "check_against_measurements": {"summary": "The barriers were compared with published measurements on 249 pairs, whatever face was measured and with a pair's two barriers related by its measured gap, and were 0.45 eV off for electrons and 0.53 for holes (root mean square), with the largest misses on wide gaps. Their differences between two substrates under one metal beat predicting none, though for electrons only narrowly without the gaps of over 5 eV, but those between two metals on one substrate didn't: they were 0.44 eV off against 0.38, though 70% of those measured at 0.2 eV or more had the right sign. The works were compared with those of 62 pairs, mostly from liquid drops on ceramics or glass and then raised by 28% (the median by which the solid metals' calculated surface energies exceed their liquids' measured surface tensions), and were 0.76 J/m² too high on average, most of all on nitrides, SiC and diamond, and their differences were worse than predicting none (1.04 against 0.54 J/m²). The dipole is unchecked. Where two metals' barriers were calculated to differ by 0.65 eV or more, the measured difference was typically a third of that, so a ranking of metals is the calculation's, and may not hold in real contacts. The 25 electron barriers that were calculated at 0.6 eV or less, with 1.5 eV or more for holes, were 0.5 eV too low on average. About a fifth of the library was added after this comparison: most of its magnets, ordered alloys and semimetals, every crystal of over 24 atoms, and those with Pr, Nd or a noble gas. Eleven electron barriers with those metals, seven of them Cr's, were then 0.77 eV off, or 0.43 without Cr on BN, which was 2.2 eV too low. Three more were stopped unfinished.", "properties": {"electron barrier": {"bar": "missed, with an error in a change of substrate of 0.63 eV, against a bar of 0.40 and 1.31 for predicting no change", "least_change_taken_as_resolved": "0.65 eV"}, "hole barrier": {"bar": "missed, with an error in a change of substrate of 0.80 eV, against a bar of 0.40 and 1.71 for predicting no change", "least_change_taken_as_resolved": "0.8 eV"}}, "failed": {"a barrier's change between two metals on one substrate": "an error of 0.44 eV, against a bar of 0.40 and 0.38 for predicting no change", "work of separation": "an error in a change of 1.04 J/m², against a bar of 0.45 and 0.54 for predicting no change"}}, "known_limit": "Against measurements of liquid metals on crystals with a gap, this method's works of separation did worse than predicting no change. They are those of ideal, clean faces, and can be many times the measured ones, above all on diamond, SiC and nitrides. Our DFT code often warns that a k-mesh, which is shifted off Γ, lacks the crystal's symmetry. For 107 bulk crystals with that warning, the HSE06 gaps were within 0.1 eV of VASP's. Its effect on the slabs is untested.", "warnings": ["r²SCAN often makes a magnetic metal's moments too large, as it may FeRh's.", "Nothing tests how far the two crystals would react in time, or whether this interface could be grown. Other faces, endings or oxygen contents can give very different values."], "caution": "Some of these results are doubtful; see the notes after them.", "substrate": {"formula": "CdCN2", "space_group": "R-3m", "lattice_lengths_A": [3.533, 3.533, 14.586], "face": "(01-12)", "cells_in_the_ending": 1, "outer_planes_before_relaxing": "N, CdC at 0.5 Å, N at 1.0 Å, N at 2.8 Å", "on_the_relaxed_bare_face": "each element's outermost atom lies at a depth of 0.0 Å for N, 0.3 Å for C and 0.4 Å for Cd", "hse06_gap_eV": 3.6, "r2scan_rvv10_gap_without_spin_orbit_coupling_eV": 2.73, "spin_orbit_coupling_included": true, "bare_ionisation_energy_eV": 5.7, "bare_electron_affinity_eV": 2.11}, "film": {"formula": "FeRh", "space_group": "Pm-3m", "lattice_lengths_A": [2.984, 2.984, 2.984], "face": "(110)", "cells_in_the_ending": 1, "outer_planes_before_relaxing": "FeRh, FeRh at 2.1 Å", "on_the_relaxed_bare_face": "each element's outermost atom lies at a depth of 0.0 Å for Fe and 0.2 Å for Rh", "note": "The lattice lengths are the unstrained crystal's, and the bare levels the strained film's.", "bare_work_function_eV": 4.91}, "fit": "3 cells of FeRh(110) on 2 of CdCN₂(01-12), with [1-11] along [01-1-1], in 37.3 Å² and 92 atoms; the film is strained by +2.0% and −3.3% in the plane and +0.7% along its normal", "values": {"electron_barrier_eV": 1.56, "hole_barrier_eV": 2.04, "work_of_separation_J_per_m2": 1.15, "shortest_distance_across_A": 2.04, "interface_dipole_eV": 1.25}, "standard_errors": {}, "definitions": {"electron_barrier_eV": "The substrate's conduction edge less the Fermi level.", "hole_barrier_eV": "The Fermi level less the substrate's valence edge.", "work_of_separation_J_per_m2": "The energy to part the interface into two relaxed slabs, with the film still strained.", "shortest_distance_across_A": "The shortest distance between an atom of the substrate and one of the film.", "interface_dipole_eV": "How far joining raises the film's levels against the substrate's, from where a common vacuum level puts them."}, "search": ["the learned potential PET-MAD, with D3's dispersion, relaxed 32 placings, and has a work of separation of 1.52 J/m² for this one", "CdCN₂ ends, before relaxing and in one cell of its face, in N, CdC at 0.5 Å, N at 1.0 Å, N at 2.8 Å", "FeRh ends, before relaxing and in one cell of its face, in FeRh, FeRh at 2.1 Å", "the potential has no spin, and was given V in place of Fe", "in the search, magnetic FeRh kept its bulk's structure throughout"], "other_endings": [], "bonding": "shortest distance across 2.04 Å (Fe–N, the film's atom first); contacts within 1.17 times their covalent radii and 0.7 Å of both atoms' shortest: Fe–N 10.7 per nm² at 2.04–2.15 Å, Rh–N 5.4 per nm² at 2.09–2.23 Å, Rh–Cd 2.7 per nm² at 2.75 Å, Fe–Cd 2.7 per nm² at 2.84 Å", "magnetism": ["bulk FeRh is ferromagnetic, with 3.4 µB on Fe and 1.1 µB on Rh and 4.4 µB for each formula unit, which came lowest from 4 collinear starts in VASP's r²SCAN before it was relaxed, by 55 meV for each magnetic atom; longer and non-collinear orders weren't tried, and the real crystal's may differ", "in our DFT code's spheres, which differ from VASP's, its magnetic atoms nearest the interface have 3.2 to 3.3 µB on Fe, against 3.4 µB on Fe at the bare face; inside the slab they have 3.4 µB on Fe", "with spins started as in the bulk, the joined cell has 78.6 µB, and its parts 78.3"], "moments_of_the_structures_atoms_bohr_magnetons": [-0.0, -0.0, -0.0, 0.0, -0.0, -0.0, 0.0, 0.0, -0.0, -0.0, 0.0, 0.0, 0.0, 0.0, 0.0, 0.0, 0.0, -0.0, 0.0, 0.0, 0.0, 0.0, 0.0, -0.0, 0.03, -0.01, 0.01, 0.04, 0.0, -0.0, -0.0, 0.0, -0.0, -0.0, -0.0, 0.0, 0.0, -0.0, 0.0, 0.0, -0.0, 0.0, 0.0, 0.0, 0.0, 0.0, 0.0, 0.0, 0.0, 0.0, 0.0, 0.0, 0.02, -0.0, 0.0, 0.04, 3.43, 1.0, 3.42, 1.07, 3.41, 1.08, 3.41, 1.09, 3.4, 1.02, 3.21, 0.81, 3.44, 1.0, 3.42, 1.07, 3.41, 1.08, 3.41, 1.09, 3.41, 1.07, 3.22, 0.92, 3.43, 1.0, 3.43, 1.07, 3.41, 1.08, 3.41, 1.09, 3.4, 1.1, 3.3, 0.94], "structure": {"cell_A": [[0.0, 5.273, 0.0], [-7.066, 0.0, 0.0], [0.0, 0.0, 44.8]], "symbols": "N Cd C N N Cd C N N Cd C N N Cd C N N Cd C N N Cd C N N Cd C N N Cd C N N Cd C N N Cd C N N Cd C N N Cd C N N Cd C N N Cd C N Fe Rh Fe Rh Fe Rh Fe Rh Fe Rh Fe Rh Fe Rh Fe Rh Fe Rh Fe Rh Fe Rh Fe Rh Fe Rh Fe Rh Fe Rh Fe Rh Fe Rh Fe Rh", "substrate_atoms": 56, "positions_from_the_learned_potential_A": [[-1.76, 1.88, 7.1], [-3.53, 3.27, 7.5], [-1.76, 0.7, 7.42], [-1.76, 4.78, 7.75], [-0.0, 3.13, 9.85], [-1.77, 4.62, 10.19], [-3.53, 1.98, 10.26], [-3.53, 0.82, 10.67], [-1.77, 4.31, 12.55], [-3.53, 0.54, 13.03], [-1.77, 3.17, 13.03], [-1.77, 2.04, 13.5], [-0.0, 0.22, 15.37], [-1.77, 1.72, 15.85], [-3.53, 4.36, 15.85], [-3.53, 3.22, 16.32], [-1.77, 1.4, 18.19], [-3.53, 2.91, 18.67], [-1.77, 0.27, 18.67], [-1.77, 4.41, 19.15], [-7.05, 2.52, 20.98], [-1.76, 4.16, 21.42], [-3.53, 1.46, 21.61], [-3.49, 0.37, 22.22], [-1.8, 3.09, 23.36], [-3.46, 0.41, 24.55], [-1.66, 3.18, 24.53], [-1.51, 3.32, 25.78], [-5.3, 1.88, 7.1], [-7.06, 3.27, 7.5], [-5.3, 0.7, 7.42], [-5.3, 4.78, 7.75], [-3.53, 3.13, 9.85], [-5.3, 4.62, 10.19], [-0.0, 1.98, 10.26], [-7.06, 0.82, 10.67], [-5.3, 4.31, 12.55], [0.0, 0.54, 13.03], [-5.3, 3.17, 13.03], [-5.3, 2.04, 13.5], [-3.53, 0.22, 15.37], [-5.3, 1.72, 15.85], [0.0, 4.36, 15.85], [-7.07, 3.22, 16.32], [-5.3, 1.4, 18.19], [0.0, 2.91, 18.67], [-5.3, 0.27, 18.67], [-5.3, 4.41, 19.15], [-3.57, 2.51, 20.99], [-5.27, 4.18, 21.41], [-7.06, 1.46, 21.57], [-7.06, 0.36, 22.15], [-5.39, 3.4, 23.5], [-7.01, 0.32, 24.38], [-5.48, 2.9, 24.55], [-5.61, 2.47, 25.76], [-1.2, 1.13, 37.7], [-3.55, 0.26, 37.7], [-2.37, 4.65, 35.57], [-2.37, 2.01, 35.57], [-1.2, 1.13, 33.45], [-3.55, 0.26, 33.45], [-2.37, 4.65, 31.32], [-2.37, 2.01, 31.32], [-1.2, 1.13, 29.19], [-3.55, 0.26, 29.19], [-2.37, 4.65, 27.07], [-2.37, 2.01, 27.07], [-3.55, 2.89, 37.7], [-5.91, 2.01, 37.7], [-4.73, 1.13, 35.57], [-4.73, 3.77, 35.57], [-3.55, 2.89, 33.45], [-5.91, 2.01, 33.45], [-4.73, 1.13, 31.32], [-4.73, 3.77, 31.32], [-3.55, 2.89, 29.19], [-5.91, 2.01, 29.19], [-4.73, 1.13, 27.07], [-4.73, 3.77, 27.07], [-5.91, 4.65, 37.7], [-1.2, 3.77, 37.7], [-0.02, 2.89, 35.57], [-0.02, 0.26, 35.57], [-5.91, 4.65, 33.45], [-1.2, 3.77, 33.45], [-0.02, 2.89, 31.32], [-0.02, 0.26, 31.32], [-5.91, 4.65, 29.19], [-1.2, 3.77, 29.19], [-0.02, 2.89, 27.07], [-0.02, 0.26, 27.07]], "relaxed_positions_A": [[-1.76, 1.88, 7.1], [-3.53, 3.27, 7.5], [-1.76, 0.7, 7.42], [-1.76, 4.78, 7.75], [-0.0, 3.13, 9.85], [-1.77, 4.62, 10.19], [-3.53, 1.98, 10.26], [-3.53, 0.82, 10.67], [-1.77, 4.31, 12.55], [-3.53, 0.54, 13.03], [-1.77, 3.17, 13.03], [-1.77, 2.04, 13.5], [0.0, 0.22, 15.37], [-1.77, 1.72, 15.85], [-3.53, 4.36, 15.85], [-3.53, 3.22, 16.32], [-1.77, 1.4, 18.19], [-3.53, 2.91, 18.67], [-1.77, 0.27, 18.67], [-1.77, 4.41, 19.15], [-7.02, 2.51, 20.95], [-1.81, 4.13, 21.42], [-3.54, 1.47, 21.57], [-3.55, 0.38, 22.17], [-1.55, 3.28, 23.41], [-3.72, 0.06, 24.47], [-1.99, 2.83, 24.44], [-2.29, 2.56, 25.61], [-5.3, 1.88, 7.1], [-7.06, 3.27, 7.5], [-5.3, 0.7, 7.42], [-5.3, 4.78, 7.75], [-3.53, 3.13, 9.85], [-5.3, 4.62, 10.19], [-0.0, 1.98, 10.26], [-7.06, 0.82, 10.67], [-5.3, 4.31, 12.55], [0.0, 0.54, 13.03], [-5.3, 3.17, 13.03], [-5.3, 2.04, 13.5], [-3.53, 0.22, 15.37], [-5.3, 1.72, 15.85], [0.0, 4.36, 15.85], [-7.07, 3.22, 16.32], [-5.3, 1.4, 18.19], [0.0, 2.91, 18.67], [-5.3, 0.27, 18.67], [-5.3, 4.41, 19.15], [-3.55, 2.54, 20.97], [-5.34, 4.08, 21.48], [-7.05, 1.42, 21.52], [-7.07, 0.33, 22.1], [-5.11, 3.53, 23.65], [-7.26, -0.1, 24.42], [-5.56, 2.8, 24.49], [-6.06, 2.08, 25.39], [-1.82, 0.44, 37.58], [-4.18, -0.44, 37.58], [-3.0, 3.95, 35.45], [-3.0, 1.32, 35.45], [-1.82, 0.44, 33.33], [-4.18, -0.44, 33.33], [-2.99, 3.96, 31.19], [-3.0, 1.32, 31.21], [-1.81, 0.46, 29.1], [-4.17, -0.43, 29.09], [-2.97, 3.98, 26.91], [-3.03, 1.21, 27.02], [-4.18, 2.19, 37.58], [-6.53, 1.32, 37.58], [-5.35, 0.44, 35.45], [-5.35, 3.07, 35.45], [-4.18, 2.19, 33.33], [-6.53, 1.32, 33.33], [-5.35, 0.44, 31.2], [-5.34, 3.08, 31.21], [-4.16, 2.19, 29.08], [-6.51, 1.34, 29.06], [-5.4, 0.51, 26.71], [-5.32, 3.21, 27.16], [-6.53, 3.95, 37.58], [-1.82, 3.07, 37.58], [-0.64, 2.19, 35.45], [-0.64, -0.44, 35.45], [-6.53, 3.95, 33.33], [-1.82, 3.07, 33.33], [-0.63, 2.19, 31.2], [-0.65, -0.44, 31.21], [-6.53, 3.98, 29.13], [-1.81, 3.06, 29.06], [-0.59, 2.23, 26.79], [-0.61, -0.41, 27.12]], "largest_force_eV_per_A": 0.967}, "notes_on_the_results": {"warnings": ["Real FeRh is ferromagnetic only above about 370 K, and an antiferromagnet below that (Barton et al., Sci. Rep. 7, 44397).", "The joined cell has rearranged, moving an atom of N in CdCN₂ by 1.4 Å, and another search could end elsewhere.", "The crystals have begun to react or mix, and the values include that. These atoms have lost at least half of their shortest bonds to their own crystal, and are bonded to the other: 1 Cd of CdCN₂ (from N to Fe).", "Relaxation hadn't settled in the joined cell (0.97 eV/Å)."]}, "run_times": ["structure search with the learned potential PET-MAD and D3 (92 atoms): 256 s on 16 vCPUs (AMD EPYC).", "r²SCAN+rVV10 potentials and edges of a bulk crystal in our DFT code (4 atoms): 4 s on 16 vCPUs (AMD EPYC).", "HSE06 band edges of a bulk crystal in our DFT code (4 atoms): 6 s on 16 vCPUs (AMD EPYC).", "r²SCAN+rVV10 relaxation of a slab in our DFT code, 5 runs (36 to 92 atoms): 81 to 2,836 s each on 16 vCPUs (Intel Xeon).", "r²SCAN+rVV10 single point of a slab in our DFT code (92 atoms): 188 s on 60 vCPUs (AMD EPYC).", "r²SCAN+rVV10 single point of a slab in our DFT code, 2 runs (36 to 56 atoms): 84 to 109 s each on 16 vCPUs (Intel Xeon)."]}